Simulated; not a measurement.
{"formula": "Ra2FePuO6", "space_group": "Fm-3m", "property": "orbital make-up of the electronic states", "method": {"name": "r²SCAN+U (U = 2.5 eV on Fe and 1 eV on Pu), with Löwdin's projections of the states", "program": "dft", "known_error": "We haven't tested it with a U on an f shell, and without a U another choice of orbitals often changes a share by 10 to 60% of itself, and typically moves a centre by 0.1 eV, or by 0.3 for an early metal's d and 0.7 for a metal's p."}, "notes": ["The DFT code projects the states on free atoms' orbitals, made orthogonal by Löwdin's method, and our own script averages over energy, so counts and shares are approximate.", "A shell's centre is the mean energy of the middle 80% of its filled states, over all its element's atoms, and its marks are the means around their 10% and 90% points. Its count includes its share of the bonds, so a formally empty shell has one too.", "What a shell has below the lowest energy that is counted, as in the 2s bands of N, O and F, is left out, so its count can be short.", "Energies are from the valence-band top, and states are counted down to −12 eV. A shell may have gaps between its marks, so its centre is a mean and needn't be a level. Weight in a distant band can pull a mark far out, and the centre too.", "The U lowers the filled states of the shell that it acts on and raises the empty ones, so these figures depend on its size.", "In reality the 5f states of Pu are much changed by spin–orbit coupling and by correlation, which are left out, so their figures are only a rough guide.", "The shares of the highest filled and the lowest empty state are means over any states that are degenerate with them. Those within 0.3 eV can differ, since a flatter band nearby can outweigh that state.", "The rest of the states lies in shells that aren't named, such as most elements' outer s, or in no orbital, as between the atoms. Most metals' empty p shells aren't projected on, so their neighbours' counts and shares take in part of that weight.", "The empty d shell of Ra is projected on for the shares, and not for the counts.", "The d shells of Ra and Pu are wide enough to take in part of the neighbours' states, so their weight in the filled states can be too high.", "The remaining notes are on the crystal's structure and ground state.", "Nearly all the compounds of Ra from which the hull is built are copies of like elements' compounds, so a missing competing phase is likelier than usual.", "In our tests on oxides, the gap in r²SCAN with a U missed measured ones by 0.5 eV on average, and was about as often too wide as too narrow.", "r²SCAN+U can choose the wrong magnetic order, or give one to a crystal that really has none."], "caution": "The crystal's structure or ground state is in some doubt; see the notes after the results.", "structure": {"cell": {"a": 8.436}, "sites": [["Ra", "8c", 0.25, 0.25, 0.25], ["Fe", "4a", 0, 0, 0], ["Pu", "4b", 0.5, 0.5, 0.5], ["O", "24e", 0.2444, 0, 0]], "relaxed_in": "r²SCAN+U (U = 2.5 eV on Fe and 1 eV on Pu)", "starting_structure": "a guess, made by putting other elements into another crystal's structure, with its cell estimated from like compounds, by learned potentials and a fit to DFT's volumes"}, "values": {"filled_shells": {"Fe 3d": {"electrons_per_atom": 5.6, "centre_eV": -5.89, "lower_mark_eV": -6.6, "upper_mark_eV": -2.1}, "Pu 6d": {"electrons_per_atom": 1.7, "centre_eV": -3.41, "lower_mark_eV": -8.8, "upper_mark_eV": -1.9}, "Pu 5f": {"electrons_per_atom": 4.7, "centre_eV": -1.66, "lower_mark_eV": -2.9, "upper_mark_eV": -0.2}, "O 2p": {"electrons_per_atom": 5.0, "centre_eV": -2.09, "lower_mark_eV": -4.2, "upper_mark_eV": -0.6}}, "shares_within_0.3_eV_of_the_valence_band_top_percent": {"O 2p": 53, "Pu 5f": 40, "Ra 6d": 2, "Fe 3d": 2, "the rest": 3}, "shares_within_0.3_eV_of_the_conduction_band_bottom_percent": {"Pu 5f": 88, "O 2p": 8, "the rest": 3}, "shares_of_the_highest_filled_state_percent": {"O 2p": 57, "Pu 5f": 39, "Fe 3d": 1, "the rest": 3}, "shares_of_the_lowest_empty_state_percent": {"Pu 5f": 79, "O 2p": 12, "the rest": 8}, "other_spins_edge_below_the_valence_band_top_eV": 0.48, "other_spins_edge_above_the_conduction_band_bottom_eV": 0.61, "top_and_bottom_have_opposite_spins": false}, "ground_state": {"method": "r²SCAN+U", "program": "dft", "energy_above_hull_meV_per_atom": 0, "magnetic_order": "ferromagnetic"}, "notes_on_the_results": {"notes": ["The remaining notes are on the crystal's structure and ground state.", "The ground state's moments on plutonium are the spins alone, without the orbital moments that spin–orbit coupling brings. The real moments on plutonium, and their order, may be quite different, or they may vanish.", "The electrons with a U may settle in several states, and this is the lowest that a search found in this cell."]}, "run_times": {"this_property": ["r²SCAN+U single point with density of states, 2 runs (10 atoms, 5×5×5 k-mesh, 12×12×12 k-mesh for the density of states, spin-polarised): 26 to 70 s each on 16 vCPUs.", "Of these, the runs added for the analysis of the shells (methods run: r²SCAN+U) used 19 vCPU-minutes.", "Of these, the runs added for the analysis of the band edges (methods run: r²SCAN+U) used 6.9 vCPU-minutes.", "A calculation may also rest on runs that weren't added for it."]}}